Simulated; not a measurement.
{"formula": "V2Pd4Au3", "space_group": "C2/m", "property": "magnetic ground state among collinear orders", "method": {"name": "r²SCAN", "program": "dft", "known_error": "On metals of V to Ni other than oxides and halides in our tests, it told rightly whether a magnet has a net moment or is an antiferromagnet in 82 of 96, made strong magnets' net moments 14% too large on average, and gave moments to 13 of 22 that have no magnetic order. Its competing phases and elements may have used any of our builds. Put on one zero, their energies agreed within 0.13 meV per atom in nine of ten, but about one magnetic run in fifty ended in another state."}, "notes": ["The moments are spins alone, and a site's is that within a sphere whose radius is about 0.4 of its atom's shortest bond.", "A label such as Pd1 counts that element's sites, in the structure's order.", "The values with spin–orbit coupling rest on a further run, with no atom moved and the spins started along c. All the others leave it out.", "Plain r²SCAN's moments in the antiferromagnetic metals that we tested were about right where the measured ones are large, but 1 to 2 μB too high where those are about 2 μB or less. Plain r²SCAN also gives moments, small or large, to many metals that have no magnetic order."], "caution": "Some of these results are doubtful; see the notes after them.", "structure": {"cell": {"a": 9.196, "b": 2.817, "c": 11.633, "beta": 111.26}, "sites": [["V", "4i", 0.4481, 0, 0.7797], ["Pd", "4i", 0.2185, 0, 0.8864], ["Pd", "4i", 0.324, 0, 0.3246], ["Au", "2a", 0, 0, 0], ["Au", "4i", 0.1067, 0, 0.4396]], "relaxed_in": "r²SCAN", "starting_structure": "a calculated one from the Alexandria database"}, "values": {"magnetic_order": "antiferromagnetic", "kind_of_order_is_decided_in_this_method": true, "net_moment_μB_per_formula_unit": 0.0, "site_moments_μB": {"V": [1.97, -1.97], "Pd1": [0.06, -0.06], "Pd2": [0.07, -0.07]}, "with_spin_orbit": {"sizes_of_spin_moments_μB": {"V": 1.96}}, "without_it_on_the_same_k_points": {"sizes_of_spin_moments_μB": {"V": 1.98}}, "list_of_orders": [{"order": "the ground state's order (spins opposed in all of the V–V pairs at 2.87 Å, half at 4.80 Å, all at 4.84 Å and all at 6.88 Å)", "energy_meV_per_magnetic_atom": -105}, {"order": "spins opposed in all of the V–V pairs at 2.87 Å, half at 4.80 Å, none at 4.84 Å and all at 6.88 Å", "energy_meV_per_magnetic_atom": -96}, {"order": "spins opposed in all of the V–V pairs at 2.87 Å, half at 4.80 Å, all at 4.84 Å and none at 6.88 Å", "energy_meV_per_magnetic_atom": -96}, {"order": "spins opposed in all of the V–V pairs at 2.87 Å, half at 4.80 Å, none at 4.84 Å and none at 6.88 Å", "energy_meV_per_magnetic_atom": -95}, {"order": "parallel spins", "energy_meV_per_magnetic_atom": 0}]}, "ground_state": {"method": "r²SCAN", "program": "dft", "energy_above_hull_meV_per_atom": 41}, "notes_on_the_results": {"notes": ["By their coarse meshes of k-points, the list's energies can be several meV off.", "Spins are opposed in all of the V–V pairs at 2.82 Å.", "This is the lowest state found from 15 collinear starts. The list's distances and energies, per V, are from rougher runs with fewer k-points, on the structure relaxed from parallel spins. With the two compared states relaxed and with the full k-points, this state lies 124 meV per V below parallel spins. The list leaves out further states, from −44 up.", "In its magnetic order, a distortion strains the crystal by up to 0.4%, which is averaged out in the structure that is given."]}}